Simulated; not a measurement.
{"film": "amorphous GeSe₂", "guest": "Be", "charge": "0", "method": "Plane-wave PAW DFT in our DFT code, at Γ, in fixed periodic cells with one added atom of the guest. Many starts were proposed by a learned potential, and r²SCAN found every structure here, with a cutoff of 330 eV, coarse grids and a held total spin. Energies are single points at those structures, with a free spin and the program's search for lower electronic states, in r²SCAN, r²SCAN+rVV10 and PBEsol at 570 eV, and in HSE06 and DD-PBE0 at 510 eV. (The cutoffs are smooth, and the program's warnings quote their upper ends, 10% higher.) Another method may prefer another site, spin or path than r²SCAN's. DD-PBE0 is PBE0 with 1/ε∞ of exact exchange, here 0.18. A full shell with a wide gap was tested for a magnetic state only in r²SCAN. There is no spin–orbit coupling, and no thermal or zero-point term. A cell's highest filled and lowest empty Kohn–Sham levels are given where they lie at the guest, shifted for its images, which can put them outside the gap.", "cells": "The film is modelled by 6 periodic cells, with no surface, which were chosen from 10 for a low energy and a wide gap. First a learned NEP potential quenched them from the melt at a median rate of about 0.5 K/ps under 0.3 GPa, and the learned PET-MAD-S 1.6 annealed those. r²SCAN, in an earlier build of our DFT code, then aged each by keeping whichever of over 100 local disturbances lowered it, and r²SCAN+rVV10 relaxed it to zero stress. This record uses 3 of them. ", "check_against_measurements": "This film and charge haven't been checked. In the method's main check, which it missed, singly charged ions' barriers in SiO₂ and As₂Se₃ were about a quarter too low. Six looser comparisons were from 56% too low to 31% too high, and four disputed or doubtful measurements were missed by factors of 2 to 9.", "known_errors": "Cells' barriers scatter by a median 21% of their mean. A missed chain leaves a barrier too high, and a missed site too low. Searched twice as hard from another seed, 11 barriers under 2.8 eV moved by a mean of 7% (37% at worst). Higher ones are usually too high: 11 moved by a mean of 12% (39% at worst), mostly downwards. The RPA, at r²SCAN's structures, differed from 113 full shells' barriers by a mean of 4%, and VASP's r²SCAN from 14 barriers by 1%. In cells four times as large, 9 barriers at charge +1 moved by a mean of 1.4%, and 3 other saddles weren't found again. Real films have rarer and deeper traps, and other defects, than a few small cells do.", "film_alone": {"atoms_in_a_cell": {"Ge": 34, "Se": 68}, "density_g_per_cm3": 4.15, "r²SCAN_permittivity_at_Γ_as_a_median_of_three_cells": {"static": 7.86, "optical": 5.7}, "flaws_summed_over_these_cells": {"Ge with 2 bonds": 5, "Ge with 3 bonds": 3, "Se with 3 bonds": 4, "Se with 1 bonds": 1}}, "definitions": "A cell's barrier is the highest top on the lowest chain of hops found that takes the guest from its lowest site to a site at least 10 Å away, and counts from the lowest site. The search, in r²SCAN, pulled the guest from the low sites in many directions, ran elastic bands between some of them, converged the saddles that mattered, and relaxed to both sides of each. The other methods were run only at the first site and r²SCAN's one or two highest tops, so they can miss their own highest. It's that atom's own barrier, with no field and no other defect. The charge is the whole cell's, and the barrier has no correction for its images. The film's strain energy is that of its atoms as they stand, with the guest taken away, over the untouched film. Its lasting change compares the last site with the first, each emptied and relaxed. Two of the film's atoms count as bonded up to 0.33 Å over their covalent radii's sum, unless both are Si, Ge, B or P and they share two or more N, O or C neighbours. A bond is listed as broken or made only if their distance also changes by over 0.5 Å, and a metal's contacts with metals, Si or Ge aren't listed.", "this_charge's_mean_energy_over_the_stablest_at_mid-gap_eV": {"r²SCAN": 0.0, "HSE06": 0.0}, "mean_barrier_eV": {"r²SCAN": 2.0, "r²SCAN+rVV10": 1.97, "PBEsol": 1.86, "HSE06": 2.19, "DD-PBE0": 2.08}, "methods_spread_percent_of_r²SCAN's": 16, "methods_agree_on_the_cells'_order": false, "rates": {"about": "log₁₀ of the rate a second of such a move, from each method's mean barrier, with an assumed prefactor of 10¹³ a second, no field, and the film and the charge unchanged. An error of 0.2 eV is 1.5 powers of ten at 400 °C.", "100 °C": {"r²SCAN": -14.0, "r²SCAN+rVV10": -13.6, "PBEsol": -12.1, "HSE06": -16.6, "DD-PBE0": -15.1, "r²SCAN's_slowest_and_fastest_cells": [-17.0, -9.5]}, "400 °C": {"r²SCAN": -2.0, "r²SCAN+rVV10": -1.7, "PBEsol": -0.9, "HSE06": -3.4, "DD-PBE0": -2.6, "r²SCAN's_slowest_and_fastest_cells": [-3.6, 0.5]}}, "by_cell": {"cell 1": {"search": "8 paths that a learned potential proposed, 170 pulls (10 of them drawing together atoms of the film that had lost a bond) and 10 bands met 162 sites and 28 converged saddles, in 11,712 force calls, of which the last 3,760 gained little or nothing.", "barrier_eV": {"r²SCAN": 1.67, "r²SCAN+rVV10": 1.65, "PBEsol": 1.59, "HSE06": 1.93, "DD-PBE0": 1.81}, "r²SCAN": {"lowest_site": {"film's_bonds_changed": {"broken": {"Se–Se": 1}}, "neighbours_Å": "Se 2.16, Se 2.17, Se 2.38, Se 2.48", "guest's_Bader_charge_e": 1.63, "cell's_moment_μB": 0, "film's_strain_energy_eV": 2.06, "atoms_within_3.6_Å_of_the_guest_xyz": "Se -1.76 -1.26 -0.03; Se 0.36 1.20 -1.77; Se 0.21 1.62 1.73; Se 2.14 -1.15 0.48; Ge 1.91 0.16 2.50; Ge 0.76 -0.48 -3.33; Ge -3.41 0.27 -0.74"}, "highest_top": {"distance_from_the_lowest_site_Å": 1.4, "film's_bonds_changed_since_then": {"broken": {"Ge–Se": 1}}, "neighbours_Å": "Se 2.19, Se 2.19, Se 2.27, Se 2.35, Ge 2.73", "guest's_Bader_charge_e": 1.64, "cell's_moment_μB": 0.0, "guest's_Hirshfeld_moment_μB": 0.01, "film's_strain_energy_eV": 3.1, "atoms_within_3.6_Å_of_the_guest_xyz": "Se -0.35 1.93 -0.96; Se 0.49 -1.56 -1.46; Se 1.83 -0.03 1.35; Se -2.32 -0.30 0.18; Ge 0.32 0.45 -2.67; Ge 1.26 -1.91 2.78"}, "hops": [{"top_eV": 1.67, "neighbours_at_the_top_Å": "Se 2.19, Se 2.19, Se 2.27, Se 2.35, Ge 2.73", "next_site_eV": 0.7, "neighbours_there_Å": "Se 2.18, Se 2.30, Se 2.31, Se 2.34", "guest_moves_Å": 2.2, "film's_largest_move_Å": 1.6}, {"top_eV": 1.6, "neighbours_at_the_top_Å": "Se 2.19, Se 2.29, Se 2.30, Se 2.34", "next_site_eV": 0.59, "neighbours_there_Å": "Se 2.13, Ge 2.25, Se 2.33, Se 2.45", "guest_moves_Å": 2.4, "film's_largest_move_Å": 1.7, "lesser_sites_passed": 3}, {"top_eV": 1.67, "neighbours_at_the_top_Å": "Se 2.03, Se 2.21, Se 2.22", "next_site_eV": 0.16, "neighbours_there_Å": "Se 2.15, Se 2.24, Se 2.31, Se 2.39", "guest_moves_Å": 3.1, "film's_largest_move_Å": 1.1, "lesser_sites_passed": 3}, {"top_eV": 1.13, "neighbours_at_the_top_Å": "Se 2.06, Se 2.10", "next_site_eV": 0.55, "neighbours_there_Å": "Se 2.13, Se 2.15, Se 2.21, Ge 2.67", "guest_moves_Å": 3.7, "film's_largest_move_Å": 0.6, "lesser_sites_passed": 4}, {"top_eV": 1.05, "neighbours_at_the_top_Å": "Se 2.19, Se 2.24, Se 2.29, Se 2.30", "next_site_eV": 0.04, "neighbours_there_Å": "Se 2.15, Se 2.20, Se 2.31, Se 2.36", "guest_moves_Å": 0.4, "film's_largest_move_Å": 1.1}, {"top_eV": 1.06, "top_is": "the highest point of a pull or a band, as no saddle converged", "neighbours_at_the_top_Å": "Se 2.09, Se 2.24, Se 2.39, Se 2.39", "next_site_eV": 0.94, "neighbours_there_Å": "Se 2.10, Se 2.24, Se 2.35, Se 2.42", "guest_moves_Å": 2.2, "film's_largest_move_Å": 1.2, "lesser_sites_passed": 1}], "film's_bonds_changed_at_the_end": {"broken": {"Ge–Se": 1, "Se–Se": 1}, "made": {"Ge–Se": 1, "Se–Se": 1}}, "lasting_change_in_the_film_eV": 0.0}}, "cell 2": {"search": "8 paths that a learned potential proposed, 115 pulls and 6 bands met 140 sites and 31 converged saddles, in 9,651 force calls, of which the last 3,750 gained little or nothing.", "barrier_eV": {"r²SCAN": 2.09, "r²SCAN+rVV10": 2.07, "PBEsol": 2.02, "HSE06": 2.28, "DD-PBE0": 2.19}, "r²SCAN": {"lowest_site": {"film's_bonds_changed": {"broken": {"Se–Se": 1}}, "neighbours_Å": "Se 2.12, Se 2.17, Se 2.40, Se 2.43", "guest's_Bader_charge_e": 1.63, "cell's_moment_μB": 0, "film's_strain_energy_eV": 2.03, "atoms_within_3.6_Å_of_the_guest_xyz": "Se 0.89 -0.98 1.66; Se -1.03 1.88 0.31; Se 1.87 0.52 -1.40; Se -1.17 -1.52 -1.50; Ge 0.70 2.66 -0.96; Ge 0.28 -0.31 -2.97; Ge -0.82 -1.04 3.21"}, "highest_top": {"distance_from_the_lowest_site_Å": 6.2, "film's_bonds_changed_since_then": {"broken": {"Ge–Se": 1}, "made": {"Se–Se": 1}}, "neighbours_Å": "Se 2.11, Se 2.19, Se 2.61, Se 2.68", "guest's_Bader_charge_e": 1.63, "cell's_moment_μB": 0, "film's_strain_energy_eV": 2.72, "atoms_within_3.6_Å_of_the_guest_xyz": "Se 0.85 0.99 -1.66; Se -0.80 -1.84 0.88; Se -2.19 1.32 -0.55; Se 2.04 1.03 1.40"}, "hops": [{"top_eV": 2.09, "neighbours_at_the_top_Å": "Se 2.04, Se 2.12", "next_site_eV": 1.26, "neighbours_there_Å": "Se 2.08, Se 2.17, Se 2.19", "guest_moves_Å": 3.8, "film's_largest_move_Å": 0.7, "lesser_sites_passed": 1}, {"top_eV": 1.88, "neighbours_at_the_top_Å": "Se 2.12, Se 2.12, Se 2.27", "next_site_eV": 0.75, "neighbours_there_Å": "Se 2.17, Ge 2.25, Se 2.31, Se 2.42", "guest_moves_Å": 1.4, "film's_largest_move_Å": 1.5, "lesser_sites_passed": 1}, {"top_eV": 1.59, "neighbours_at_the_top_Å": "Se 2.10, Se 2.21, Ge 2.22", "next_site_eV": 0.85, "neighbours_there_Å": "Se 2.14, Ge 2.23, Se 2.23, Se 2.39", "guest_moves_Å": 2.1, "film's_largest_move_Å": 1.8, "lesser_sites_passed": 3}, {"top_eV": 1.53, "neighbours_at_the_top_Å": "Se 2.15, Ge 2.17, Se 2.27, Se 2.45", "next_site_eV": 0.85, "neighbours_there_Å": "Se 2.09, Ge 2.20, Se 2.21", "guest_moves_Å": 2.2, "film's_largest_move_Å": 1.5, "lesser_sites_passed": 1}, {"top_eV": 2.09, "neighbours_at_the_top_Å": "Se 2.11, Se 2.19, Se 2.61, Se 2.68", "next_site_eV": 0.99, "neighbours_there_Å": "Se 2.09, Ge 2.23, Se 2.26", "guest_moves_Å": 5.7, "film's_largest_move_Å": 1.4, "lesser_sites_passed": 4}, {"top_eV": 1.88, "neighbours_at_the_top_Å": "Se 2.03, Ge 2.14, Se 2.56", "next_site_eV": 0.86, "neighbours_there_Å": "Se 2.21, Se 2.24, Se 2.35, Se 2.37", "guest_moves_Å": 5.2, "film's_largest_move_Å": 1.2, "lesser_sites_passed": 3}], "film's_bonds_changed_at_the_end": {"broken": {"Ge–Se": 1}, "made": {"Se–Se": 1}}, "lasting_change_in_the_film_eV": 0.0}}, "cell 3": {"search": "5 paths that a learned potential proposed, 117 pulls and 6 bands met 145 sites and 27 converged saddles, in 9,373 force calls, of which the last 3,608 gained little or nothing.", "barrier_eV": {"r²SCAN": 2.22, "r²SCAN+rVV10": 2.17, "PBEsol": 1.97, "HSE06": 2.37, "DD-PBE0": 2.25}, "r²SCAN": {"lowest_site": {"film's_bonds_changed": {"broken": {"Ge–Se": 2, "Se–Se": 1}, "made": {"Ge–Se": 2}}, "neighbours_Å": "Se 2.08, Se 2.12, Se 2.24, Ge 2.70", "guest's_Bader_charge_e": 1.63, "cell's_moment_μB": 0, "film's_strain_energy_eV": 1.36, "atoms_within_3.6_Å_of_the_guest_xyz": "Se 0.81 1.68 0.91; Se -1.46 0.12 -1.54; Se 0.93 -2.04 0.07; Ge -1.12 -2.13 -1.23; Ge 2.36 0.65 2.28; Se -2.16 -0.05 2.63"}, "highest_top": {"distance_from_the_lowest_site_Å": 6.7, "film's_bonds_changed_since_then": {"broken": {"Ge–Se": 2}, "made": {"Ge–Se": 2, "Se–Se": 1}}, "neighbours_Å": "Se 2.15, Se 2.18, Se 2.19, Ge 2.67", "guest's_Bader_charge_e": 1.63, "cell's_moment_μB": 0, "film's_strain_energy_eV": 2.41, "atoms_within_3.6_Å_of_the_guest_xyz": "Se 0.25 -1.71 -1.27; Se -0.45 -0.77 1.99; Se -1.18 1.80 -0.37; Ge -1.34 -2.27 0.37; Ge -2.71 0.58 1.30; Ge -0.03 3.19 1.26; Se -3.36 -1.15 -0.38"}, "hops": [{"top_eV": 1.3, "top_is": "the highest point of a pull or a band, as no saddle converged", "neighbours_at_the_top_Å": "Se 2.18, Se 2.18, Se 2.48", "next_site_eV": 0.05, "neighbours_there_Å": "Se 2.09, Se 2.11, Se 2.25", "guest_moves_Å": 0.6, "film's_largest_move_Å": 1.5}, {"top_eV": 2.19, "neighbours_at_the_top_Å": "Se 2.10, Se 2.22, Se 2.69", "next_site_eV": 0.77, "neighbours_there_Å": "Se 2.14, Se 2.21, Se 2.22, Se 2.38", "guest_moves_Å": 5.7, "film's_largest_move_Å": 2.4, "lesser_sites_passed": 6}, {"top_eV": 1.79, "neighbours_at_the_top_Å": "Se 2.14, Se 2.21, Se 2.27, Ge 2.37", "next_site_eV": 1.06, "neighbours_there_Å": "Se 2.14, Se 2.31, Se 2.32, Ge 2.38", "guest_moves_Å": 3.2, "film's_largest_move_Å": 1.1, "lesser_sites_passed": 2}, {"top_eV": 2.22, "neighbours_at_the_top_Å": "Se 2.15, Se 2.18, Se 2.19, Ge 2.67", "next_site_eV": 1.06, "neighbours_there_Å": "Se 2.17, Ge 2.20, Se 2.27, Se 2.32", "guest_moves_Å": 3.4, "film's_largest_move_Å": 1.0, "lesser_sites_passed": 5}, {"top_eV": 1.78, "neighbours_at_the_top_Å": "Se 2.15, Se 2.23, Se 2.23", "next_site_eV": 1.07, "neighbours_there_Å": "Se 2.21, Se 2.30, Se 2.32, Se 2.40", "guest_moves_Å": 1.9, "film's_largest_move_Å": 2.2, "lesser_sites_passed": 2}, {"top_eV": 1.82, "neighbours_at_the_top_Å": "Se 2.09, Se 2.14", "next_site_eV": 1.22, "neighbours_there_Å": "Se 2.09, Se 2.12, Se 2.24", "guest_moves_Å": 2.5, "film's_largest_move_Å": 1.0}], "film's_bonds_changed_at_the_end": {"broken": {"Ge–Se": 3}, "made": {"Ge–Se": 2, "Se–Se": 1}}, "lasting_change_in_the_film_eV": 0.09}}}, "doubts": ["Some of these results are doubtful; see the notes after them."], "notes_on_the_results": {"doubts": ["At the highest top in cell 1, in HSE06, a hole lies in the film, or in a new bond between its anions.", "At the highest top in cell 1, the state in r²SCAN, r²SCAN+rVV10, HSE06 and DD-PBE0 has opposite spins on different atoms, but the structure was found without spin.", "At the highest top in cell 1, the program questions the state or energy in PBEsol, HSE06 and DD-PBE0 (unconfirmed_state).", "At the lowest site in cell 1, the guest binds to or undoes a flaw of the cell's own (Ge with 2 bonds, Se with 3 bonds), which may hold some of the charge, and may be rarer in a real film.", "At the lowest site in cell 3, the guest binds to or undoes a flaw of the cell's own (Se with 1 bonds, Se with 3 bonds), which may hold some of the charge, and may be rarer in a real film."]}, "run_times": ["further relaxations at one charge, in r²SCAN at the searches' cutoff, in our DFT code, 3 runs (103 atoms): 131 to 156 s each on one H100.", "a stretch of the search for hops, in r²SCAN at the searches' cutoff, in our DFT code, 6 runs (103 atoms): 458 to 657 s each on one H100.", "searches for saddles and their ends with a learned potential, and not DFT, 6 runs (103 atoms): 219 to 594 s each on one shared H100.", "saddles from proposed paths, in r²SCAN at the searches' cutoff, in our DFT code, 3 runs (103 atoms): 175 to 343 s each on one H100.", "bands that could complete a lower chain, in r²SCAN at the searches' cutoff, in our DFT code (103 atoms): 45 s on one H100.", "single points in r²SCAN, with the search for lower states, in our DFT code, 11 runs (102 to 103 atoms): 224 to 5,989 s each on 8 vCPUs (AMD EPYC 9755).", "single points in r²SCAN, then r²SCAN+rVV10, then PBEsol, with the search for lower states, in our DFT code, 9 runs (103 atoms): 506 to 2,721 s each on 8 vCPUs (AMD EPYC 9755).", "single points in HSE06, then DD-PBE0, with the search for lower states, in our DFT code, 9 runs (103 atoms): 22 to 118 s each on one H100.", "relaxations of the film with the guest taken out, in r²SCAN at the searches' cutoff, in our DFT code, 3 runs (102 atoms): 585 to 902 s each on 4 vCPUs (AMD EPYC 9755)."]}